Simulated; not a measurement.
{"property": "core-level binding energies and their shifts (XPS)", "surface": "bare RuAl(110)", "species": "HNEt2 (diethylamine), adsorbed whole. Its N is bonded to 1 Ru of the surface; 2 of its H are each bonded to 1 Ru of the surface.", "structure_from": "r²SCAN+rVV10 in our DFT code relaxed it, after a search with a learned potential. It's the lowest structure found in which the adsorbate stays whole, and its reactions, which may lead lower, weren't searched for. In that functional it lies at -1.50 eV from the clean slab and the free adsorbate.", "series": ["Core levels after adsorption of the secondary amines on bare RuAl(110), changing the alkyl groups", "Core levels after adsorption of HNEt2 on bare silicides and aluminides, changing the compound"], "slab": "The slab was cut from the bulk crystal, with 4 atomic layers. The lowest 2 are held at the bulk's places. Here its cell has 32 Ru, 32 Al, 4 C, N and 11 H in all, on 1.00 nm², which makes 1.00 of the added species per nm².", "definition": "A binding energy is the energy that takes one electron out of that atom's core shell, with the other electrons relaxed and the nuclei held, as in the main line of an X-ray photoelectron spectrum (XPS). It counts from the Fermi level. For a shift from a gas, the clean face's work function is added. A shift is this line less the other, so that a positive one is a higher binding energy. Its initial-state part is the change in the depth of the shell's Kohn–Sham level without a hole, and its final-state part is the rest, which is negative where the hole is better screened. Satellites, multiplets and vibrations are left out.", "method": "Plane-wave PAW DFT in VASP 6.6.1, in r²SCAN, RPBE and PBEsol, all on that one structure, with a cutoff of 450 eV, real-space projectors, Gaussian smearing of 0.15 eV, a Γ-centred 3×3 mesh, and the Coulomb kernel cut off across the vacuum. The PAW files are Ru, Al_GW, C, N_GW and H. Each energy is the difference of two self-consistent total energies, with and without the hole (ΔSCF). The hole is spherical and has no spin, and the rest of the core is frozen. The runs have no spin. The electron goes to the Fermi level. Our own classical correction, for a charge and its mirror image with the calculated dipole, takes out the repulsion of the hole's periodic images. Charges are Bader's, from critic2, and count the hole's own. They're only a rough guide to a shift, since a hole makes its atom's basin swell, and the border between two atoms of one element moves easily. So a species' gain of Bader electrons overstates what the hole draws from the slab, most of all where its atom is bonded to the surface. A bond here is a distance within about 0.4 Å of the sum of two covalent radii.", "scale": "The calculation gives only differences, so each functional is made to match one measured line of each element, which no shift depends on: N 1s at 405.52 eV in NH3 gas (as given by Jana and Herbert, 2023); C 1s at 290.84 eV in CH4 gas (as given by Wang and Chong, 2025); Ru 3d5/2 at 280 eV from the Fermi level in ruthenium (as given by the X-Ray Data Booklet); Al 2p3/2 at 72.7 eV from the Fermi level in aluminium (as given by Preobrajenski et al., 2021).", "known_errors": "Our lab check was on faces of metals, clean and with atoms or small molecules. r²SCAN missed 19 measured shifts of the substrate's own top atoms by 0.07 eV on average, or 20% of their mean size (RPBE by 0.06 eV and PBEsol by 0.06 eV), and by 0.1 at most, and had the right sign in 15 of the 15 of 0.2 eV or more. It missed 34 binding energies by 0.20 eV on average, or 0.05% (RPBE by 0.26 eV and PBEsol by 0.27 eV), and by 0.7 at most. In a change of those from one species or surface to another it missed by 0.29 eV, or 23% of the changes' mean size. That met our own marks. It had no case like this one, with such a species on this sort of substrate, so these values' errors may be larger. The scale of Ru and Al is set in a metallic crystal, and carries over to other materials less well. On such scales r²SCAN's binding energies of gases were off from measurements by -0.1 to +0.1 eV for Sn, -1.2 to -0.3 eV for Ti, -1.1 to -0.3 eV for Cr, +0.3 to +0.4 eV for Fe and +0.2 to +0.9 eV for Co (at most 0.3%), and no other element was tested. A distance between such a line and another element's has that error too, and shifts between like compounds should be surer. On the molecules by which we chose the PAW files, r²SCAN's shifts differed on average from those of all-electron PySCF, whose whole core relaxes, by 0.04 eV for N (1%; 8 molecules; 0.02 eV in the final-state part alone), 0.05 eV for C (1%; 10 molecules; 0.03 eV in the final-state part alone), 0.34 eV for Ru (5%; 3 molecules; 0.07 eV in the final-state part alone) and 0.15 eV for Al (6%; 6 molecules; 0.09 eV in the final-state part alone). In tests on Al, Cu or Ru, a line moved by 0.02 eV on average and 0.07 at most with the holes twice as far apart, at the same coverage (6 holes, in PBEsol); by 0.01 eV on average and 0.02 at most with a finer k-mesh (6 holes, in PBEsol); by 0.04 eV on average and 0.14 at most with a cutoff of 600 eV and exact projectors (6 holes, in r²SCAN). At the top of a tall species the holes' distance moved one by 0.11 eV. No thicker slab of a metal was tested. No shift of a surface species from a free molecule was checked against measurements, and such a one also has the error of the face's vacuum level. The lines are for this coverage, and include the field of the species in the other cells. In three PBEsol tests outside metals, a quarter of the coverage moved a line by 0.14 to 0.37 eV, or 14 to 27% of the species' change to the vacuum level. A line also depends on its structure: bonds 0.02 Å shorter moved one molecule's Hf 4f by 0.22 eV.", "substrate": {"about": "Its own lines are of a hole in a supercell of 128 atoms of the bulk crystal, at the slab's calculated lattice. The scales' crystals have lattices of their own, so even a pure metal's line can differ a little from the one that sets its scale.", "binding_energy_eV": {"Ru 3d5/2": {"r²SCAN": 278.67, "RPBE": 278.71, "PBEsol": 278.68}, "Al 2p3/2": {"r²SCAN": 71.62, "RPBE": 71.71, "PBEsol": 71.67}}, "clean_face's_work_function_eV": {"r²SCAN": 4.75, "RPBE": 4.58, "PBEsol": 4.8}, "work_function_with_the_species_in_r²SCAN_eV": 3.4}, "lines": [{"line": "N 1s", "atom": "N1", "which_is": "N in HNEt2, bonded to H and 2 C, and to Ru of the surface", "atoms_like_it_with_itself": 1, "bond_lengths_ang": {"H": [1.02], "C": [1.49, 1.49], "surface Ru": [2.31]}, "height_over_the_clean_face's_outermost_heavy_atom_ang": 2.5, "binding_energy_eV": {"r²SCAN": 400.05, "RPBE": 400.07, "PBEsol": 400.14}, "shifts": [{"from": "free HNEt2's N bonded to H and 2 C", "eV": {"r²SCAN": 0.36, "RPBE": 0.25, "PBEsol": 0.4}, "initial-state_part_in_r²SCAN_eV": 2.94, "final-state_part_in_r²SCAN_eV": -2.58}], "in_r²SCAN": {"bader_charge_without_and_with_the_hole_e": [-1.09, -1.16], "species'_gain_of_bader_electrons_with_the_hole": 0.42, "correction_for_the_hole's_images_already_included_eV": -0.05}}, {"line": "C 1s", "atom": "C2", "which_is": "C in HNEt2, bonded to 2 H, N and C", "atoms_like_it_with_itself": 2, "bond_lengths_ang": {"H": [1.09, 1.1], "N": [1.49], "C": [1.51]}, "height_over_the_clean_face's_outermost_heavy_atom_ang": 3.2, "doubt": "With a hole in every cell the work function is under 2 eV, so the species probably draws too many electrons. In one such test, putting the holes twice as far apart cut those by 30%, and the line by 0.11 eV.", "binding_energy_eV": {"r²SCAN": 286.22, "RPBE": 286.19, "PBEsol": 286.18}, "shifts": [{"from": "free HNEt2's C bonded to 2 H, N and C", "eV": {"r²SCAN": -0.29, "RPBE": -0.42, "PBEsol": -0.31}, "initial-state_part_in_r²SCAN_eV": 1.81, "final-state_part_in_r²SCAN_eV": -2.1}], "in_r²SCAN": {"bader_charge_without_and_with_the_hole_e": [0.32, -0.77], "species'_gain_of_bader_electrons_with_the_hole": 0.41, "correction_for_the_hole's_images_already_included_eV": -0.08}}, {"line": "C 1s", "atom": "C3", "which_is": "C in HNEt2, bonded to 3 H and C", "atoms_like_it_with_itself": 2, "bond_lengths_ang": {"H": [1.09, 1.09, 1.11], "C": [1.51]}, "height_over_the_clean_face's_outermost_heavy_atom_ang": 3.0, "binding_energy_eV": {"r²SCAN": 284.94, "RPBE": 284.93, "PBEsol": 284.9}, "shifts": [{"from": "free HNEt2's C bonded to 3 H and C", "eV": {"r²SCAN": -0.86, "RPBE": -1.0, "PBEsol": -0.88}, "initial-state_part_in_r²SCAN_eV": 1.81, "final-state_part_in_r²SCAN_eV": -2.67}], "in_r²SCAN": {"bader_charge_without_and_with_the_hole_e": [0.02, -1.1], "species'_gain_of_bader_electrons_with_the_hole": 0.41, "correction_for_the_hole's_images_already_included_eV": -0.06}}, {"line": "Ru 3d5/2", "atom": "Ru4", "which_is": "surface Ru bonded to 6 Al and 4 Ru, and to N of the species", "atoms_like_it_with_itself": 1, "bond_lengths_ang": {"Al": [2.58, 2.58, 2.59, 2.59, 2.69, 2.69], "Ru": [2.98, 2.98, 3.1, 3.11], "species N": [2.31]}, "height_over_the_clean_face's_outermost_heavy_atom_ang": 0.2, "binding_energy_eV": {"r²SCAN": 278.84, "RPBE": 278.85, "PBEsol": 278.85}, "shifts": [{"from": "the substrate's own line", "eV": {"r²SCAN": 0.17, "RPBE": 0.15, "PBEsol": 0.17}, "initial-state_part_in_r²SCAN_eV": 0.29, "final-state_part_in_r²SCAN_eV": -0.12}], "in_r²SCAN": {"bader_charge_without_and_with_the_hole_e": [-1.49, -1.35], "correction_for_the_hole's_images_already_included_eV": 0.0}}, {"line": "Ru 3d5/2", "atom": "Ru5", "which_is": "surface Ru bonded to H, 6 Al and 4 Ru", "atoms_like_it_with_itself": 2, "bond_lengths_ang": {"H": [2.01], "Al": [2.56, 2.58, 2.58, 2.58, 2.59, 2.59], "Ru": [2.97, 2.97, 2.98, 2.98]}, "height_over_the_clean_face's_outermost_heavy_atom_ang": 0.0, "binding_energy_eV": {"r²SCAN": 278.54, "RPBE": 278.58, "PBEsol": 278.58}, "shifts": [{"from": "the substrate's own line", "eV": {"r²SCAN": -0.13, "RPBE": -0.13, "PBEsol": -0.1}, "initial-state_part_in_r²SCAN_eV": -0.02, "final-state_part_in_r²SCAN_eV": -0.11}], "in_r²SCAN": {"bader_charge_without_and_with_the_hole_e": [-1.75, -1.58], "correction_for_the_hole's_images_already_included_eV": 0.0}}], "agreement_of_the_functionals": {"shifts_whose_sign_they_agree_on": 5, "shifts_whose_sign_they_disagree_on": 0, "their_mean_span": "0.09 eV, or 26% of the shifts' mean size"}, "clean_face's_top_atoms'_binding_energies_in_r²SCAN_eV": ["Ru bonded to 6 Al and 4 Ru, 0.0 Å deep: 278.53", "Ru bonded to 8 Al and 6 Ru, 2.1 Å deep: 278.81"], "structure": {"about": "In Å, with z along the outward normal. The atoms with lines are numbered, and the rest of the species and the slab's nearest atoms follow.", "cell_ang": [[11.907, 0.0, 0.0], [-5.954, 8.42, 0.0], [0.0, 0.0, 21.0]], "atoms": ["N1 0.00 0.00 0.00", "C2 -1.20 -0.56 0.68", "C3 -2.49 0.19 0.45", "Ru4 0.00 0.10 -2.31", "Ru5 2.98 0.11 -2.50", "C 2.49 0.18 0.45", "C 1.20 -0.56 0.68", "H 3.00 -0.12 -0.50", "H 2.37 1.26 0.46", "H 3.21 -0.10 1.22", "H 1.28 -1.61 0.39", "H 1.00 -0.55 1.76", "H 0.00 1.00 0.18", "H -1.00 -0.55 1.76", "H -1.29 -1.61 0.38", "H -3.21 -0.09 1.22", "H -2.36 1.27 0.46", "H -3.00 -0.11 -0.50", "Ru -2.98 0.11 -2.50", "Al 1.47 0.11 -4.56", "Al 4.47 0.11 -4.59", "Al 4.46 -2.00 -2.51", "Al 4.47 2.21 -2.51", "Al -1.48 -2.00 -2.54", "Al 1.48 -2.01 -2.54", "Al 1.48 2.21 -2.53", "Al -1.47 2.22 -2.53", "Al -1.46 0.11 -4.56", "Ru 2.98 -1.98 -4.60", "Ru 2.98 2.20 -4.60", "Ru 5.95 0.11 -2.49", "Ru 0.00 -1.99 -4.60", "Ru 0.00 2.21 -4.60", "Al -4.46 -2.00 -2.51", "Al 7.44 2.21 -2.51"]}, "run_times": ["the ground state of a slab in VASP, in PBEsol and then RPBE and then r²SCAN (80 atoms): 792 s on 16 vCPUs (Intel Xeon).", "a core hole of a slab in VASP, in PBEsol and then RPBE and then r²SCAN, 5 runs (80 atoms): 951 to 1,328 s each on 16 vCPUs (AMD EPYC, Intel Xeon)."]}